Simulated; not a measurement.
{"step": "Al(CH3)2Cl* + RuCl2(CO)3* → Al(CH3)2Cl2* + RuCl(CO)3*", "face": "RuAl(100)", "about": "Part of a network of reactions for the thermal atomic layer deposition of RuAl on itself. The slab was cut from the crystal at rev-vdW-DF2's lattice (a = 2.993 Å), and is 8.8 Å thick, with its lowest 57% of atoms held and Al outermost. In rev-vdW-DF2 it had the lowest surface energy of 8 endings of 5 low-index faces that aren't polar, each in its smallest cell, at chemical potentials midway between those of the film's equilibria with its two neighbouring solids. In rev-vdW-DF2's tests of this slab with Cl, CO and an adatom, a finer k-mesh than the energies' moved an energy of adsorption by up to 0.02 eV (0.9%), a wider cell (where the site was the same) by 0.02 eV (0.9%), and more held layers by 0.02 eV (1.2%), where the percentages are of those energies' mean size.", "method": "Plane-wave PAW DFT in our DFT code. rev-vdW-DF2 made the structures and vibrations, from starts that learned potentials proposed, and r²SCAN+rVV10, optB88-vdW and RPBE are single points on those structures. optB88-vdW is close kin to rev-vdW-DF2, so their agreement shows little, and RPBE has no dispersion, so it binds large fragments too weakly. A star marks what is adsorbed. Each fragment is alone in its cell on a clean face, where a film that grows is crowded and rough. Energies are electronic, with no zero-point energy unless they say so. The slab is Al72Ru54, with its lowest 72 atoms held, in a cell of 1.61 nm² by 27.5 Å, with a dipole correction. Its k-mesh is 2×2 shifted for structures and 3×3 for energies, which are extrapolated from a Gaussian smearing of 0.2 eV. Each energy had a search for lower electronic states. rev-vdW-DF2's also tested for a magnet, and the other methods have spin only where it found one. Wavenumbers are with the slab held still, so by the reduced mass the stretch of a bond to one of its atoms is too low, by up to about half where that atom is much the lighter. Reactants and products are each at their lowest found, and apart, from runs that aren't among those timed here. For a metal complex that any cycle doses, a whole silane, H2, O2, O3 and N2O, that is only among the forms in which it lands from the gas. Atoms count as bonded within 1.22 times the sum of their covalent radii plus 0.1 Å, and hollows of different stacking aren't told apart.", "search": "The learned potential PET-MAD began 36 scans and 80 guesses with the bonds half made, and refined the lowest, which it also tried at 24 other places. Another learned potential climbed from 32 copies of the lowest tops. DFT tried 4 of the lowest paths, and a lower one may exist. Moves between sites and conformers are taken to be faster than the step. One calculator jumped between all these structures, which is the likely cause of any warning on its trajectory's energy.", "known_errors": ["Against 15 barriers of small molecules on Ru, Rh, Ir and NiAl, derived from measurements (three are those of functionals that match molecular beams, one of them RPBE), the mean absolute error was 0.41 eV (46% of the mean size) in rev-vdW-DF2, 0.50 (55%) in r²SCAN+rVV10, 0.35 (39%) in optB88-vdW and 0.16 (18%) in RPBE. On average rev-vdW-DF2 put the 7 from the gas 0.56 eV (77%) too low, the 5 splittings on the surface 0.29 eV (31%) too low and the 3 recombinations 0.28 eV (22%) too high. In rev-vdW-DF2, 29 differences between them of over 0.2 eV (0.87 on average) were 58% off, and 86% had the right sign. So rev-vdW-DF2 missed our pass mark (0.2 eV and 25%, with differences under 50% off and 85% right in sign). RPBE met it. Trends between faces are barely tested. No measured case had a halogen, a precursor or a large ligand, or was on Mo or a silicide.", "In all 26 whole reactions that were checked against tabulated enthalpies (of metal halides, carbonyls and RuO₄), all four methods put the way from the gaseous precursor to the film too far uphill, by a mean 1.6 to 1.9 eV a molecule (47% to 57% of the mean size). Their spread doesn't show this error, and how it's shared among the steps is unknown.", "A random 162 steps were searched again on PET-MAD alone, about three times as hard and from another seed. In rev-vdW-DF2 its top was over 0.1 eV lower (about 14% of a typical barrier) in 24, and that much higher in 11. Only 10 of the lower ones were converged saddles that lead to the products, and those were at most 0.5 eV lower.", "As a test of the program alone, VASP made r²SCAN+rVV10 single points on the same structures for 1099 steps of smaller fragments without spin. Its barriers differed from our DFT code's by a mean 0.004 eV (0.6% of their mean size), and by at most 0.03."], "outcome": "On the lowest proposed path DFT found no saddle, and its start relaxed straight to the products. The top is no stationary point: DFT relaxed it with its reacting coordinates held where PET-MAD's path was highest, and with springs on any other bond within the adsorbate that was about to part.", "top_above_the_reactants_eV": {"rev-vdW-DF2": 0.1, "r²SCAN+rVV10": 0.14, "optB88-vdW": 0.14, "RPBE": 0.45, "range": "0.35 eV, 169% of their mean size (0.04 eV without RPBE)"}, "reaction_energy_eV": {"rev-vdW-DF2": -0.64, "r²SCAN+rVV10": -0.69, "optB88-vdW": -0.48, "RPBE": -0.14, "range": "0.55 eV, 113% of their mean size (0.21 eV without RPBE)", "signs": "agree"}, "rates": {"about": "By transition-state theory, at kT/h over the highest in free energy of the top and the two sides, with no tunnelling, diffusion or count of equivalent paths. Where two fragments meet, a constant is per site, and is to be multiplied by both coverages. The adsorbate's atoms vibrate harmonically on a rigid slab, with imaginary modes and those under 50 cm⁻¹ raised to that, which understates the entropy of what is loosely bound.", "°C": [200, 300, 400], "forward": {"rev-vdW-DF2_zero_point_change_to_the_top_eV": -0.01, "rev-vdW-DF2_prefactor_over_the_top_at_300_°C_per_s": "1.6e+12", "log10_rate_constant_per_s": {"rev-vdW-DF2": [11.3, 11.4, 11.6], "r²SCAN+rVV10": [10.8, 11.1, 11.2], "optB88-vdW": [10.8, 11.1, 11.3], "RPBE": [7.6, 8.4, 8.9], "range": [3.7, 3.0, 2.7], "range_without_RPBE": [0.5, 0.3, 0.4]}}, "backward": {"rev-vdW-DF2_zero_point_change_to_the_top_eV": 0.0, "rev-vdW-DF2_prefactor_over_the_top_at_300_°C_per_s": "8.0e+13", "log10_rate_constant_per_s": {"rev-vdW-DF2": [5.9, 7.3, 8.4], "r²SCAN+rVV10": [5.0, 6.6, 7.7], "optB88-vdW": [7.2, 8.5, 9.3], "RPBE": [7.5, 8.7, 9.5], "range": [2.5, 2.1, 1.8], "range_without_RPBE": [2.2, 1.9, 1.6]}}}, "in_rev-vdW-DF2": {"apart": {"Al(CH3)2Cl*": "Al to 4 Al and 1 Ru; C to 1 Al; Cl to 1 Al", "RuCl2(CO)3*": "Ru to 1 Al; O to 1 Al; Cl to 1 Al (×2)", "Al(CH3)2Cl2*": "Al to 4 Al and 1 Ru; C to 1 Al (×2); Cl to 1 Al (×2)", "RuCl(CO)3*": "Ru to 3 Al and 1 Ru; C to 4 Al and 1 Ru; O to 2 Al; Cl to 1 Al"}, "along_the_path": {"top": {"eV_against_the_top_on_the_structures_mesh": 0.0, "parting_Ru11–Cl19_Å": 3.13, "forming_Al1–Cl19_Å": 4.04, "bonded": "Al to 4 Al and 1 Ru; C to 1 Al (×3); Cl to 1 Al (×3); Ru to 3 Al"}, "after": {"eV_against_the_top_on_the_structures_mesh": -0.57, "parting_Ru11–Cl19_Å": 4.79, "forming_Al1–Cl19_Å": 2.44, "bonded": "Al to 4 Al and 1 Ru; C to 1 Al (×4); Cl to 1 Al (×3); Ru to 4 Al"}}, "at_the_top": {"bonds_to_the_slab_Å": {"Al1–Al(s)": [2.54, 2.7, 2.86, 3.06], "Al1–Ru(s)": [2.6], "C2–Al(s)": [2.22], "Cl10–Al(s)": [2.47], "Ru11–Al(s)": [2.8, 2.94, 3.09], "C12–Al(s)": [2.16], "C14–Al(s)": [2.53], "Cl18–Al(s)": [2.27], "Cl19–Al(s)": [2.3]}, "own_bonds_Å": {"Al1–C2": 2.13, "Al1–C6": 2.01, "Al1–Cl10": 2.3, "Ru11–C12": 1.98, "C12–O13": 1.19, "Ru11–C14": 1.85, "C14–O15": 1.17, "Ru11–C16": 1.89, "C16–O17": 1.15, "Ru11–Cl18": 2.58}, "bader_charge_e": -2.69, "bader_charges_e": {"Al1": 2.12, "C2": -0.89, "C6": -0.79, "Cl10": -0.87, "Ru11": 0.44, "C12": 0.43, "O13": -1.12, "C14": 0.71, "O15": -1.13, "C16": 0.97, "O17": -1.09, "Cl18": -0.75, "Cl19": -0.82}, "work_function_eV": {"clean": 3.39, "with_it": 4.39}, "d_band_centre_of_the_bonded_atoms_when_clean_eV": -1.23, "largest_move_of_a_slab_atom_Å": 0.38, "wavenumbers_cm-1": "38i 33 45 52 62 65 75 83 91 97 103 123 129 133 147 161 162 174 181 186 207 230 233 243 252 300 332 350 361 397 415 439 449 465 526 532 539 570 586 599 655 690 1191 1213 1371 1385 1387 1390 1735 1878 2010 2901 2908 2948 2962 3001 3013", "structure_Å": "Al1 0.00 0.00 1.71; C2 2.00 -0.34 2.38; H3 2.92 0.27 2.34; H4 1.56 -0.05 3.35; H5 2.29 -1.40 2.48; C6 -0.42 1.67 2.74; H7 -0.93 1.29 3.65; H8 -1.11 2.44 2.37; H9 0.51 2.16 3.06; Cl10 -0.67 -2.02 2.59; Ru11 -6.75 2.30 2.21; C12 -8.71 2.59 2.19; O13 -9.51 3.13 2.89; C14 -6.14 4.02 2.51; O15 -5.77 5.06 2.92; C16 -6.60 2.15 4.09; O17 -6.51 2.10 5.24; Cl18 -6.84 -0.28 2.36; Cl19 -3.78 1.32 2.24; Ru(s) -0.30 -0.16 -0.87; Al(s) -0.35 -2.38 0.16; Al(s) -0.34 2.10 0.05; Al(s) 2.00 -0.18 0.16; Al(s) -2.56 -0.12 0.04; Al(s) -8.79 1.98 0.12; Al(s) -6.66 4.07 0.04; Al(s) -4.48 1.94 0.14; Al(s) -6.67 -0.21 0.10"}}, "notes": ["Whatever has over nine atoms other than H is in a wider cell than the rest. Each energy is taken against its own cell's clean slab."], "run_times": ["a search for a fragment's poses with the learned potential PET-MAD (136 atoms): 870 s on 16 vCPUs (AMD EPYC).", "a search for a step's saddles with the learned potential PET-MAD (145 atoms): 5,161 s on 16 vCPUs (Intel Xeon).", "rev-vdW-DF2 search for a saddle and its ends in our DFT code, with the learned potential PET-MAD choosing the steps, 2 runs (145 atoms): 375 to 5,229 s each on 16 vCPUs (AMD EPYC).", "rev-vdW-DF2 relaxation of a slab in our DFT code (126 atoms): 84 s on 16 vCPUs (AMD EPYC).", "rev-vdW-DF2 single point on a slab in our DFT code, with a search for lower electronic states, 3 runs (126 to 145 atoms): 52 to 658 s each on 16 vCPUs (AMD EPYC, Intel Xeon).", "r²SCAN+rVV10 single point on a slab in our DFT code, with a search for lower electronic states, 2 runs (126 to 145 atoms): 325 to 667 s each on 16 vCPUs (AMD EPYC, Intel Xeon).", "optB88-vdW single point on a slab in our DFT code, with a search for lower electronic states, 2 runs (126 to 145 atoms): 91 to 221 s each on 16 vCPUs (AMD EPYC, Intel Xeon).", "RPBE single point on a slab in our DFT code, with a search for lower electronic states, 2 runs (126 to 145 atoms): 63 to 84 s each on 16 vCPUs (AMD EPYC).", "searches for saddles and their ends with a learned potential, and not DFT (145 atoms): 31 s on one shared H100.", "rev-vdW-DF2 force constants of an adsorbate by finite differences in our DFT code, 4 runs (145 atoms): 589 to 1,252 s each on 16 vCPUs (AMD EPYC, Intel Xeon)."]}